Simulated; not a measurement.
{"formula": "Li3CeY2S6", "space_group": "C2/m", "property": "refractive index and optical absorption", "method": {"name": "r²SCAN by independent particles, moved to HSE06's gap, without excitons, local fields, phonons or spin–orbit coupling", "program": "dft", "known_error": "We have no test on magnets, and in our tests on 54 other crystals with direct gaps over 1.2 eV, it missed the refractive index measured below the gap by 3% on average."}, "notes": ["Spin–orbit coupling, which is left out, splits a partly filled f shell, and may change the gap and this spectrum markedly.", "The onsets share the error of HSE06's gap. We have no test on such magnets, and in our tests on 44 magnetic insulators of 3d metals HSE06 missed the measured gap by 0.7 eV on average.", "Coordinates of k are in the reciprocal axes of the conventional cell.", "The remaining notes are on the crystal's structure and ground state.", "r²SCAN leaves the 4f electron of trivalent Ce at the Fermi level, which can make an insulator a metal. A partly filled 4f shell has several states in r²SCAN, and a calculation can end in one that is up to 0.1 eV per atom above the lowest.", "Beside the open 4f shell of trivalent Ce, Eu or Yb, the gap in r²SCAN usually opens at the 4f levels, and was 4 to 8 times too narrow in our tests on five oxides.", "r²SCAN can choose the wrong magnetic order, or give one to a crystal that really has none."], "caution": "Some of these results are doubtful; see the notes after them.", "values": {"refractive_index_at_long_wavelengths": 2.15, "electronic_permittivity": 4.6, "refractive_index_at_589_nm": 2.21, "refractive_index_at_589_nm_by_polarisation": {"perpendicular to the ab plane": 2.15, "along a": 2.24, "along b": 2.24}, "birefringence_at_long_wavelengths": 0.081, "birefringence_at_589_nm": 0.094, "abbe_number": null, "onset_of_direct_absorption_at_1_per_μm_eV": 2.94, "onset_above_band_gap_eV": 0.26, "onset_of_direct_absorption_at_10_per_μm_eV": 5.38, "direct_absorption_at_589_nm_per_μm": 0, "efficiency_of_an_ideal_solar_cell_0.5_μm_thick_by_direct_absorption_percent": 5.0}, "structure": {"cell": {"a": 6.883, "b": 11.937, "c": 6.59, "beta": 110.19}, "sites": [["Li", "2a", 0, 0, 0], ["Li", "4g", 0, 0.3266, 0], ["Ce", "2d", 0, 0.5, 0.5], ["Y", "4h", 0, 0.1662, 0.5], ["S", "4i", 0.2397, 0, 0.7524], ["S", "8j", 0.2455, 0.1718, 0.2492]], "relaxed_in": "r²SCAN", "starting_structure": "a calculated one from the Alexandria database"}, "ground_state": {"method": "r²SCAN", "program": "dft", "energy_above_hull_meV_per_atom": 17, "magnetic_order": "ferromagnetic", "kind_of_order_is_decided_in_this_method": false}, "notes_on_the_results": {"notes": ["Every transition is moved up by 2.08 eV, which makes the least direct gap 2.70 eV, as in HSE06. That is also its band gap, to within 0.02 eV.", "The transition across r²SCAN's least direct gap, at the zone-boundary point k = (0, 1, 0), is weak: its Kane energy 2|p|²/m is 0.02 eV, as a mean over polarisations. The first transition at that point whose mean Kane energy is 1 eV or more lies 2.73 eV higher.", "Some polarisation reaches 1 per μm at 2.85 eV, but from 4.08 to 5.08 eV none does, and only at 5.18 eV do they all. The first polarisation lies along b and the last at 43° from a, 90° apart. In between, the strongest absorption falls back to 0.28 per μm, at 4.41 eV.", "Up to 10 eV, the mean ε₂, smoothed by 0.1 eV, has peaks of 0.24 at 3.1 eV, 7.7 at 6.2 eV and 10 at 8.6 eV.", "The mean index rises by 0.0550 from 656 to 486 nm, for an Abbe number of 22.0, which doesn't count, since the crystal absorbs at or near those wavelengths.", "Sunlight (AM1.5G) offers 4.1 mA/cm² above the band gap of 2.69 eV, of which a film 500 nm thick on a mirror, with no reflection at its front, absorbs 2.3. With only the radiative loss of a perfect absorber with that gap, a film's efficiency would be 5.0%. That is as uncertain as the absorption near the edge.", "The shift exceeds the gap that it corrects, so the strength of the absorption near the edge is uncertain. Where that absorption is strong, the index is uncertain too, even at long wavelengths. In a magnet one shift for all transitions is crude, and those within an ion's own shell, which colour many such crystals, are missing. r²SCAN misplaces the f levels of Ce, so the transitions from or to them are unreliable.", "A weaker band lies below the main absorption, and the onset at 1 per μm may be either's.", "The remaining notes are on the crystal's structure and ground state.", "The magnetic order is undecided, since the lowest states are too close to rank with confidence."]}, "run_times": {"this_property": ["HSE06 single point with band energies (12 atoms, 30 k-points, bands at 4 k-points, spin-polarised): 3.5 min on 16 vCPUs (Intel Xeon).", "r²SCAN single point with independent-particle optics, 2 runs (12 atoms, 192 k-points, spin-polarised): 30 s (1 k-point for the optics, 40 empty bands) and 13 min (71 empty bands, k·p interpolation between the k-points) on 16 vCPUs (Intel Xeon).", "Together these used 4.5 vCPU-hours."]}}